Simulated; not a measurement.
{"formula": "V3Ga2N", "space_group": "P4_132", "property": "relaxed structure and formation energy", "method": {"name": "r²SCAN", "program": "dft", "known_error": "On alloys and other crystals with few anions or none in our tests, it missed measured formation enthalpies by 0.05 eV per atom and volumes by 1.5% on average. Its competing phases and elements may have used one too. Put on one zero, their energies agreed within 0.13 meV per atom in nine of ten, but about one magnetic run in fifty ended in another state."}, "notes": ["A learned potential took the relaxation's first steps, and DFT finished it. No distortion of lower symmetry was looked for, except any that an order of spins or orbitals brings, so the crystal may be unstable against one.", "The hull is built from a list of measured and predicted phases of these elements, in the same method. Most of those were relaxed by a learned potential and then loosely by DFT, which in a few left the potential's cell as it was.", "In our tests the cohesive energies of 22 transition metals missed by 0.4 eV per atom on average, and a compound carries its elements' errors in proportion.", "The states at the Fermi level are averaged over about 0.1 eV.", "The formation energy is relative to bcc V, α-Ga and N₂ molecules.", "Our list of phases has no other structure of this formula, so none was compared."], "structure": {"cell": {"a": 6.557}, "sites": [["V", "12d", 0.125, 0.2071, 0.4571], ["Ga", "8c", 0.0691, 0.0691, 0.0691], ["N", "4a", 0.375, 0.375, 0.375]], "relaxed_in": "r²SCAN", "before_relaxation": {"source": "a calculated one from the Materials Project", "space_group": "P4_132", "cell": {"a": 6.611}, "sites": [["V", "12d", 0.125, 0.2079, 0.4579], ["Ga", "8c", 0.069, 0.069, 0.069], ["N", "4a", 0.375, 0.375, 0.375]]}}, "values": {"formation_energy_eV_per_atom": -0.694, "energy_above_hull_meV_per_atom": 5, "cohesive_energy_eV_per_atom": 4.77, "band_gap_eV": 0.0, "states_at_fermi_level_per_eV_per_atom": 0.45, "unenhanced_sommerfeld_coefficient_mJ_per_K2_per_mol_of_atoms": 1.07, "density_g_per_cm3": 7.22, "volume_Å3_per_atom": 11.75, "magnetic_order": "none", "dimensions_of_bonding": 3, "is_polar": false, "nearest_neighbours_Å": {"V–N": 2.05, "Ga–Ga": 2.43}, "neighbours": {"V": "2 N at 2.05 Å (158° apart), 6 V (2 at 2.70 and 4 at 2.78 Å) and 6 Ga (2 at 2.70, 2 at 2.72 and 2 at 2.80 Å)", "Ga": "3 Ga at 2.43 Å and 9 V (3 at 2.70, 3 at 2.72 and 3 at 2.80 Å)", "N": "6 V at 2.05 Å"}, "lowest_mixture_of_other_formulas": [{"formula": "V2N", "space_group": "P-31m", "share_of_atoms": 0.5, "formation_energy_eV_per_atom": -1.094, "structure_is_from": "the Materials Project"}, {"formula": "V2Ga5", "space_group": "P4/mbm", "share_of_atoms": 0.389, "formation_energy_eV_per_atom": -0.305, "structure_is_from": "the Materials Project"}, {"formula": "VGa", "space_group": "P4/mmm", "share_of_atoms": 0.111, "formation_energy_eV_per_atom": -0.301, "structure_is_by_analogy": true}], "energy_above_that_mixture_meV_per_atom": 5}, "measured": ["Measured: density 7.01 g/cm³ (cubic, calculated from X-ray cell).", "Measured: density 7.01 g/cm³ (cubic, calculated from lattice parameter)."], "notes_on_the_results": {"notes": ["The relaxed crystal is itself among the listed phases, one from the Materials Project, and the Materials Project or the COD lists a sample in its space group.", "No lower state came from starting with parallel or opposed spins."]}, "run_times": {"relaxation_and_ground_state": ["The learned potential PET-OMat, first guess at the structure, which DFT may not use (24 atoms): 9 s on 4 vCPUs (AMD EPYC).", "r²SCAN single point, 6 runs (24 atoms): from 14 s (108 k-points, light settings) to 30 s (32 k-points, spin-polarised) on 4 vCPUs (AMD EPYC), summing to 2.2 min.", "r²SCAN single point, 7 runs: from 15 s to 69 s (both of those: 24 atoms, 108 k-points, spin-polarised, light settings) on 16 vCPUs (AMD EPYC), summing to 4.5 min.", "r²SCAN relaxation (24 atoms, 128 k-points, 5 steps): 13 s on 16 vCPUs (AMD EPYC).", "r²SCAN single point with band energies (24 atoms, 256 k-points, bands at 48 k-points): 21 s on 16 vCPUs (AMD EPYC).", "Together these used 91 vCPU-minutes."]}}